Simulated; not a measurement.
{"formula": "Ba3Er2Cu2PtO10", "space_group": "C2/m", "property": "surface energy and band edges", "of": {"face": "(0 0 1)", "terminations": ["half a plane of O, with Cu at 0.57 Å, ErO2 at 1.09 Å, Ba at 1.98 Å, ErO2 at 2.87 Å, Cu at 3.40 Å, 2 O at 3.96 Å and O at 5.16 Å beneath it as cut", "half a plane of O, with BaO at 1.24 Å beneath it as cut"]}, "method": {"name": "r²SCAN on a slab, with HSE06 for the band edges that are marked so", "program": "our DFT code", "known_error": "Magnets with a gap are untested, and on ten faces of other crystals ionisation energies were on average 0.8 eV too low in r²SCAN and 0.4 eV off in HSE06, and up to 1.7 and 1.1 too low."}, "notes": ["The slab was started in the crystal's magnetic order, and no other was tried at the face.", "The band edges are the crystal's own, and leave out the face's states in the gap, which either side may hold.", "The moments are sizes, for each element's outermost atoms, however deep those lie. Each is within a sphere whose radius is about 0.4 of its atom's shortest bond, so a change in that bond at the face changes the value by that alone.", "The cut leaves half of one plane on each side, and a face that ends in a whole plane can have very different values.", "The cut breaks 13.9 Ba–O (2.68 to 3.04 Å), 5.6 Cu–O (2.04 to 2.50 Å), 5.6 Er–O (2.32 to 2.47 Å) and 2.8 Pt–O (2.03 Å) bonds per nm², for the two new faces together.", "The slab's two sides differ, so its energy and stress are their means, and any pair of numbers is in the order of the terminations.", "The slab's atoms weren't shaken in DFT, so any distortion that orders the orbitals at the face may have been missed. In our tests with a U on six faces whose ions have a choice of orbitals, shaking lowered two surface energies, by 12 and 23%.", "The band edges leave out the 4f levels of Er, which may really lie in the gap and set the ionisation energy or the affinity.", "The slab is bare and stoichiometric. A learned potential (PET-OMat) chose its cut and starting positions, from which r²SCAN relaxed it, with its middle held. A reconstruction may have been missed.", "The values leave out spin–orbit coupling.", "The remaining notes are on the crystal's structure and ground state.", "Er is calculated as trivalent, with its 4f electrons held in the core, so their moment and levels are left out. Its PAW file is pslibrary's, regenerated with an added f projector that was set by agreement with VASP.", "The ground state's values with spin–orbit coupling are our DFT code's without it, plus the changes that VASP finds in r²SCAN, since our DFT code can't add it with our PAW files that hold 4f electrons in the core.", "r²SCAN can choose the wrong magnetic order, or give one to a crystal that really has none."], "caution": "The crystal's structure or ground state is in some doubt; see the notes after the results.", "values": {"mean_surface_energy_J_per_m2": 1.09, "ionisation_energy_eV": [5.28, 5.08], "electron_affinity_eV": [3.8, 3.61], "ionisation_energy_hse06_eV": [6.13, 6.08], "electron_affinity_hse06_eV": [2.68, 2.62], "filled_surface_states_above_valence_top_eV": 0.46, "empty_surface_states_below_conduction_bottom_eV": 0.55, "mean_tensile_surface_stress_averaged_over_directions_N_per_m": 0.1, "outer_atoms_move_out_from_slab_middle_A": [{"O": -0.27}, {"O": -0.25}], "moment_within_spheres_of_topmost_atoms_μB": [{"Cu": 0.56}, {"Cu": 0.62}], "their_moment_within_spheres_in_the_crystal_μB": [{"Cu": 0.61}, {"Cu": 0.61}]}, "structure": {"cell": {"a": 12.417, "b": 5.8, "c": 7.363, "beta": 105.68}, "sites": [["Ba", "2a", 0, 0, 0], ["Ba", "4i", 0.1528, 0, 0.5397], ["Er", "4i", 0.3107, 0, 0.1255], ["Cu", "4i", 0.4104, 0, 0.8004], ["Pt", "2d", 0, 0.5, 0.5], ["O", "4i", 0.3326, 0, 0.4491], ["O", "8j", 0.0183, 0.281, 0.7206], ["O", "8j", 0.184, 0.2714, 0.1262]], "relaxed_in": "r²SCAN", "starting_structure": "a calculated one from the Materials Project", "slab": {"atoms": 54, "thickness_A": 21.3, "surface_cell": {"a": 5.8, "b": 6.85, "gamma": 115.0}}}, "ground_state": {"method": "r²SCAN", "program": "our DFT code", "energy_above_hull_meV_per_atom": 0, "magnetic_order_without_4f_moments": "antiferromagnetic"}, "notes_on_the_results": {"notes": ["The remaining notes are on the crystal's structure and ground state.", "Without a U, the gap in r²SCAN of a compound with moments on an open d shell can be several times too narrow."]}, "run_times": {"this_property": ["The learned potential PET-OMat, first guess at the structure, which DFT may not use (18 atoms): 14 s on 4 vCPUs (Intel Xeon).", "The learned potential PET-OMat, screening and relaxations of candidate slabs, 4 runs: from 1.9 min (at most 96 atoms, 1 face) to 7.8 min (at most 96 atoms, 14 faces) on 16 vCPUs (AMD EPYC), summing to 17 min.", "Our DFT code, r²SCAN relaxation in a fixed cell, 6 runs (spin-polarised, cell with vacuum): from 68 s (36 atoms, 9 k-points, 7 steps) to 4.7 min (90 atoms, 12 k-points, 6 steps) on 16 vCPUs, summing to 17 min.", "Our DFT code, r²SCAN single point, 13 runs (spin-polarised): from 41 s (18 atoms, 5×5×5 k-mesh) to 11 min (90 atoms, 20 k-points, cell with vacuum) on 16 vCPUs, summing to 31 min.", "Our DFT code, r²SCAN single point (18 atoms, 48 k-points, spin-polarised): 1.7 min on 4 vCPUs (Intel Xeon).", "Our DFT code, r²SCAN single point with band energies, 3 runs (spin-polarised, cell with vacuum): from 3.6 min (54 atoms, 20 k-points, bands at 22 k-points) to 13 min (90 atoms, 20 k-points, bands at 20 k-points) on 16 vCPUs (Intel Xeon), summing to 24 min.", "Our DFT code, r²SCAN single point with band energies (18 atoms, 30 k-points, bands at 1 k-point, spin-polarised): 50 s on 4 vCPUs (Intel Xeon).", "Our DFT code, HSE06 single point with band energies (18 atoms, 30 k-points, bands at 2 k-points, spin-polarised): 4.7 min on 16 vCPUs (Intel Xeon).", "Our DFT code, HSE06 single point, unfinished (54 atoms, 6 k-points, spin-polarised, cell with vacuum): 5.0 h on 16 vCPUs (Intel Xeon).", "Our DFT code, HSE06 single point, 2 runs (36 atoms, 9 k-points, spin-polarised, cell with vacuum): 24 to 52 min each on 16 vCPUs.", "Together these used 125 vCPU-hours.", "These runs were for 3 cuts of its faces together."]}}